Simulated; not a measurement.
{"formula": "K4PaPu3O12", "space_group": "Im-3m", "property": "relaxed structure and formation energy", "method": {"name": "r²SCAN+U (U = 1 eV on Pu)", "program": "dft", "known_error": "On 18 oxides and halides of Np and Pu in our tests, each left out of the fit of its elements' energies, it missed measured formation enthalpies by 0.04 eV per atom on average, but, partly against estimated enthalpies, it put some halides 0.05 to 0.27 too low."}, "notes": ["A learned potential took the relaxation's first steps, and DFT finished it. No distortion of lower symmetry was looked for, except any that an order of spins or orbitals brings, so the crystal may be unstable against one.", "The values with spin–orbit coupling rest on a further run, with no atom moved and the spins started along c. All the others leave it out.", "The hull is built from a list of measured and predicted phases of these elements, in the same method. Most of those were relaxed by a learned potential and then loosely by DFT, which in a few left the potential's cell as it was.", "The energies of the metals with a U, and of O₂, F₂ and Cl₂, each have a shift that is fitted to measured formation enthalpies.", "The density takes Pu's mass number as 244.", "A label such as O1 counts that element's sites, in the structure's order.", "The formation energy is relative to bcc K, tetragonal Pa, Pu's fitted energy and O₂'s fitted energy.", "Our list of phases has no other structure of this formula, so none was compared.", "Few compounds of Pa have been made, so a missing competing phase is likelier than usual.", "The moments on plutonium are the spins alone, without the orbital moment, which opposes the spin and is usually as large or larger. The real moments on plutonium, and their order, may be quite different, or they may vanish.", "Protactinium and plutonium have no stable isotopes, so this crystal is radioactive.", "The formation energy isn't corrected for spin–orbit coupling.", "In our tests on NpO₂ and PuO₂, the gap in r²SCAN+U was 0.9 to 1.4 eV too narrow (against the measured gaps in McCleskey et al., J. Appl. Phys. 113, 013515, 2013).", "With spin–orbit coupling a gap in r²SCAN+U is usually too narrow, so it needn't be nearer the real one than the gap without.", "r²SCAN+U can choose the wrong magnetic order, or give one to a crystal that really has none."], "caution": "Some of these results are doubtful; see the notes after them.", "structure": {"cell": {"a": 8.573}, "sites": [["K", "8c", 0.25, 0.25, 0.25], ["Pa", "2a", 0, 0, 0], ["Pu", "6b", 0, 0.5, 0.5], ["O", "12d", 0.25, 0, 0.5], ["O", "12e", 0.2519, 0, 0]], "relaxed_in": "r²SCAN+U (U = 1 eV on Pu)", "before_relaxation": {"source": "a calculated one from the Alexandria database", "space_group": "Im-3m", "cell": {"a": 8.616}, "sites": [["K", "8c", 0.25, 0.25, 0.25], ["Pa", "2a", 0, 0, 0], ["Pu", "6b", 0, 0.5, 0.5], ["O", "12d", 0.25, 0, 0.5], ["O", "12e", 0.2521, 0, 0]]}}, "values": {"formation_energy_eV_per_atom": -2.946, "energy_above_hull_meV_per_atom": 21, "band_gap_eV": 1.69, "density_g_per_cm3": 6.91, "volume_Å3_per_atom": 15.75, "magnetic_order": "antiferromagnetic", "kind_of_order_is_decided_in_this_method": true, "net_moment_μB_per_formula_unit": 0.0, "band_gap_with_spin_orbit_eV": 1.54, "dimensions_of_bonding": 3, "is_polar": false, "nearest_neighbours_Å": {"Pu–O": 2.13, "Pa–O": 2.16, "K–O": 3.03}, "neighbours": {"K": "12 O at 3.03 Å [KO₁₂ cuboctahedron]", "Pa": "6 O at 2.16 Å [PaO₆ octahedron]", "Pu": "6 O (2 at 2.13 and 4 at 2.14 Å) [PuO₆ octahedron]", "O1": "2 Pu at 2.14 Å (180° apart) and 4 K at 3.03 Å", "O2": "1 Pu at 2.13 Å, 1 Pa at 2.16 Å and 4 K at 3.03 Å"}, "shortest_distances_of_other_pairs_Å": {"K–Pa": 3.71, "K–Pu": 3.71}, "lowest_mixture_of_other_formulas": [{"formula": "K2PuO4", "space_group": "I4/mmm", "share_of_atoms": 0.525, "formation_energy_eV_per_atom": -2.456, "structure_is_from": "the Materials Project"}, {"formula": "KPaO3", "space_group": "Pm-3m", "share_of_atoms": 0.25, "formation_energy_eV_per_atom": -3.456, "structure_is_from": "the Materials Project"}, {"formula": "PuO2", "space_group": "Fm-3m", "share_of_atoms": 0.225, "formation_energy_eV_per_atom": -3.613, "structure_is_from": "the Materials Project"}], "energy_above_that_mixture_meV_per_atom": 21}, "notes_on_the_results": {"notes": ["Through its 6 O, Pa shares corners with 6 Pu. Through its 6 O, Pu shares corners with 2 Pa and 4 Pu (Pu–O–Pu 180°). That count leaves out K.", "Occupations of the f shells' natural orbitals, out of 1 for each spin, with U = 1 eV on Pu: Pu, majority 0.98 × 3, 0.32, 0.30 × 2, 0.00 and minority 0.22, 0.19 × 2, 0.08, 0.07 × 2, 0.00. These 5f orbitals are found without spin–orbit coupling, which would mix them, so the real states are combinations of them.", "The electrons with a U may settle in several states, and this is the lowest that a search found in this cell.", "Whether the band gap is direct is left open, since the calculated cell, of 40 atoms, is nearly 8 copies of a smaller one, whose bands it folds together.", "Its band edges weren't searched for again with spin–orbit coupling, so its gap with that may be too wide."]}, "run_times": {"relaxation_and_ground_state": ["The learned potential PET-OMat, first guess at the structure, which DFT may not use (20 atoms): 7 s on 4 vCPUs (AMD EPYC).", "r²SCAN+U single point, 11 runs: from 20 s (20 atoms, 3×3×3 k-mesh, light settings) to 2.4 min (20 atoms, 5×5×5 k-mesh, spin-polarised) on 4 vCPUs (Intel Xeon), summing to 14 min.", "r²SCAN+U single point, 2 runs (spin-polarised): 14 s (20 atoms, 3×3×3 k-mesh) and 43 s (40 atoms, 54 k-points) on 16 vCPUs (Intel Xeon).", "r²SCAN+U search for the lowest filling of the orbitals, 2 runs (spin-polarised, light settings): 52 s (40 atoms, 4 k-points) and 4.6 min (20 atoms, 2×2×2 k-mesh) on 4 vCPUs (Intel Xeon).", "r²SCAN+U relaxation (20 atoms, 3×3×3 k-mesh, spin-polarised, 5 steps): 3.2 min on 4 vCPUs (Intel Xeon).", "r²SCAN+U single point with band energies, 3 runs (40 atoms, spin-polarised): from 39 s (3×3×3 k-mesh, bands at 9 k-points) to 82 s (54 k-points, bands at 17 k-points) on 16 vCPUs (Intel Xeon), summing to 3.0 min.", "r²SCAN+U+SOC single point with band energies (40 atoms, 3×3×3 k-mesh, bands at 9 k-points): 11 min on 16 vCPUs (Intel Xeon).", "Together these used 5.6 vCPU-hours."]}}